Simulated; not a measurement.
{"formula": "SrIr4In2Ge4", "space_group": "I-42m", "property": "orbital make-up of the electronic states", "method": {"name": "r²SCAN, with Löwdin's projections of the states", "program": "our DFT code", "known_error": "In our tests on 61 crystals, our DFT code and VASP agreed within 0.05 eV on a centre and 1 point on a share nine times in ten, but another choice of orbitals often changes a share by 10 to 60% of itself, and typically moves a centre by 0.1 eV, or by 0.3 for an early metal's d and 0.7 for a metal's p."}, "notes": ["Our DFT code projects the states on free atoms' orbitals, made orthogonal by Löwdin's method, and our own script averages over energy, so counts and shares are approximate.", "A shell's centre is the mean energy of the middle 80% of its filled states, over all its element's atoms, and its marks are the means around their 10% and 90% points. Its count includes its share of the bonds, so a formally empty shell has one too.", "Energies are from the valence-band top, and states are counted down to −12 eV, or −17 for In 5s, In 5p, Ge 4s and Ge 4p. A shell may have gaps between its marks, so its centre is a mean and needn't be a level. Weight in a distant band can pull a mark far out, and the centre too.", "The shares of the highest filled and the lowest empty state are means over any states that are degenerate with them. Those within 0.3 eV can differ, since a flatter band nearby can outweigh that state.", "The rest of the states lies in shells that aren't named, such as most elements' outer s, or in no orbital, as between the atoms. Most metals' empty p shells aren't projected on, so their neighbours' counts and shares take in part of that weight.", "The empty d shell of Sr is projected on for the shares, and not for the counts.", "The d shell of Sr is wide enough to take in part of the neighbours' states, so its weight in the filled states can be too high.", "These states are calculated without spin–orbit coupling, which would split In 5p and Ir 5d.", "The remaining notes are on the crystal's structure and ground state.", "In an intermetallic compound, boride, carbide or silicide of a transition metal, the gap in r²SCAN can be too wide as well as too narrow."], "values": {"filled_shells": {"Ir 5d": {"electrons_per_atom": 8.1, "centre_eV": -3.15, "lower_mark_eV": -5.8, "upper_mark_eV": -1.3}, "In 5s": {"electrons_per_atom": 1.3, "centre_eV": -5.56, "lower_mark_eV": -8.7, "upper_mark_eV": -1.4}, "In 5p": {"electrons_per_atom": 1.9, "centre_eV": -3.83, "lower_mark_eV": -9.9, "upper_mark_eV": -0.7}, "Ge 4s": {"electrons_per_atom": 1.4, "centre_eV": -9.06, "lower_mark_eV": -10.9, "upper_mark_eV": -3.7}, "Ge 4p": {"electrons_per_atom": 2.8, "centre_eV": -3.72, "lower_mark_eV": -6.7, "upper_mark_eV": -1.0}}, "shares_within_0.3_eV_of_the_valence_band_top_percent": {"Ge 4p": 39, "Ir 5d": 25, "In 5p": 12, "Sr 4d": 11, "In 5s": 3, "Ge 4s": 2, "the rest": 8}, "shares_within_0.3_eV_of_the_conduction_band_bottom_percent": {"Ir 5d": 53, "Ge 4p": 20, "In 5p": 15, "Sr 4d": 6, "Ge 4s": 2, "In 5s": 1, "the rest": 2}, "shares_of_the_highest_filled_state_percent": {"Ge 4p": 46, "Ir 5d": 17, "Sr 4d": 15, "In 5p": 12, "Ge 4s": 1, "the rest": 9}, "shares_of_the_lowest_empty_state_percent": {"Ir 5d": 57, "Ge 4p": 21, "In 5p": 13, "Sr 4d": 3, "Ge 4s": 2, "In 5s": 1, "the rest": 2}}, "structure": {"cell": {"a": 6.957, "c": 8.74}, "sites": [["Sr", "2a", 0, 0, 0], ["Ir", "8i", 0.1573, 0.1573, 0.3969], ["In", "4c", 0, 0.5, 0], ["Ge", "8i", 0.1832, 0.1832, 0.6931]], "relaxed_in": "r²SCAN", "starting_structure": "a calculated one, made by putting other elements into a structure from the Materials Project or the Crystallography Open Database and relaxing it with the learned potential PET-OMat"}, "ground_state": {"method": "r²SCAN", "program": "our DFT code", "energy_above_hull_meV_per_atom": 0, "magnetic_order": "none"}, "run_times": {"this_property": ["Our DFT code, r²SCAN single point with density of states, 2 runs (11 atoms, 6×6×6 k-mesh, 11×11×11 k-mesh for the density of states): 27 to 32 s each on 16 vCPUs (AMD EPYC).", "Of these, the runs added for the analysis of the shells (methods run: r²SCAN) used 8.5 vCPU-minutes.", "Of these, the runs added for the analysis of the band edges (methods run: r²SCAN) used 7.2 vCPU-minutes.", "A calculation may also rest on runs that weren't added for it."]}}